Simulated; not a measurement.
{"formula": "SrLaAuSeS2", "space_group": "Cmcm", "property": "lattice thermal conductivity", "of": {"temperature_K": 300}, "method": {"name": "harmonic phonons by finite displacements in r²SCAN+rVV10", "program": "Our DFT code for the forces and phonopy 4.13 for the interpolation, with our own scripts for the force constants and sums", "known_error": "In our tests of r²SCAN, 11 of 136 crystals with a measured structure had an imaginary mode, and in 7 crystals whose lowest mode was at 20i to 73i cm⁻¹, VASP's lay within 9 cm⁻¹ of it."}, "notes": ["Wavevectors q are in the reciprocal axes of the conventional cell. After ≡ comes the shortest equivalent one.", "The values leave out spin–orbit coupling.", "The remaining notes are on the crystal's structure and ground state.", "The gap in r²SCAN+rVV10 is typically 20 to 30% too narrow, by our tests."], "values": {"conductivity_W_per_m_K": null}, "structure": {"cell": {"a": 4.129, "b": 13.545, "c": 10.956}, "sites": [["Sr", "4c", 0, 0.2349, 0.25], ["La", "4a", 0, 0, 0], ["Au", "4c", 0, 0.5293, 0.25], ["Se", "4c", 0, 0.9037, 0.25], ["S", "8f", 0, 0.3589, 0.57]], "relaxed_in": "r²SCAN+rVV10", "starting_structure": "a calculated one from the Open Quantum Materials Database"}, "ground_state": {"method": "r²SCAN+rVV10", "program": "our DFT code", "energy_above_hull_meV_per_atom": 104, "magnetic_order": "none"}, "notes_on_the_results": {"notes": ["No conductivity was calculated, since the Boltzmann equation needs every phonon to be real.", "There are imaginary modes at 1 of the 6 wavevectors that were calculated. The lowest calculated mode is 26i cm⁻¹ at the zone-boundary point q = (1, 0, 0) ≡ (0, 1, 0). It has 39% of its kinetic energy on Sr, 25% on La, 15% on Au and 15% on S, and moves the atoms mostly along c. Sr moves furthest. So the crystal would distort at 0 K, unless zero-point motion prevents it. Heat can make such a structure stable, which harmonic phonons can't show."]}, "run_times": {"this_property": ["Our DFT code, r²SCAN+rVV10 single point (12 atoms, 96 k-points): 25 s on 4 vCPUs (Intel Xeon).", "Our DFT code, r²SCAN+rVV10 single point, 55 runs: from 11 s (12 atoms, 96 k-points) to 97 s (24 atoms, 48 k-points) on 16 vCPUs, summing to 37 min.", "Our DFT code, r²SCAN DFPT permittivity and Born charges with their ground state (12 atoms, 81 k-points, further k-points of its own for the field's response): 53 s on 16 vCPUs (Intel Xeon).", "phonopy, phonon spectrum and thermal properties from given force constants (12 atoms): 3 s on 4 vCPUs (AMD EPYC).", "phonopy, phonon density of states from given force constants (12 atoms): 2 s on 4 vCPUs (AMD EPYC).", "Together these used 10 vCPU-hours."]}}